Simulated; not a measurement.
{"series": "Al in place of Sb at the dislocations of AlSb", "what_changes": "the dislocation", "about": "These values are gathered from the members' own records, and the series may have further members that aren't given here. A pair of members is compared in the methods that have both. The methods disagree on it if two put it in opposite orders, each by more than any stated margin, and it's otherwise too close to tell if one is within that margin. Signs are counted likewise. A percentage is null where the mean size is within the margin. Agreement between methods doesn't show that they're right.", "quantities": [{"quantity": "the binding energy at the best place found, with the Fermi level at mid-gap unless a note says otherwise, in eV (positive for attraction)", "methods_and_checks": ["Plane-wave PAW DFT, on periodic arrays of dislocations 1 to 4 nm apart. r²SCAN relaxed the structures, and the other methods are single points. This kind of calculation missed its small check against measurements. In Si, r²SCAN binds neutral O 44% and neutral B 90% more strongly than measured, and neutral Au 53% more weakly, though measurements average over sites. A weaker check of sites, mostly against images of nitride alloys, passed with 9 of 10: in eight cases in GaN, AlN and diamond (four from one experiment) r²SCAN puts the solute on the observed side of the core, as its size alone would, and in GaN it picks the dislocation that gathers more Al, but not the one that gathers more Mg. Binding energies in other hosts, and the charge levels, are unchecked."], "members": [{"member": "30° Shockley partial (Al core)", "note": "Its charge is 0 at the core and −2 in the perfect crystal.", "r²SCAN": 0.39, "HSE06": 0.46, "dielectric-dependent r²SCAN hybrid": 0.42}, {"member": "30° Shockley partial (Sb core)", "note": "Its charge is −2 at the core and −2 in the perfect crystal. Its record lists doubts.", "r²SCAN": 1.22, "HSE06": 1.23, "dielectric-dependent r²SCAN hybrid": 1.28}, {"member": "90° Shockley partial (Al core; double period)", "note": "Its charge is 0 at the core and −2 in the perfect crystal.", "r²SCAN": 0.74, "HSE06": 0.82, "dielectric-dependent r²SCAN hybrid": 0.78}, {"member": "90° Shockley partial (Sb core; double period)", "note": "Its charge is −2 at the core and −1 in the perfect crystal. Its Fermi level is 40% of the way up the gap. Its record lists doubts.", "r²SCAN": 1.8, "HSE06": 1.8, "dielectric-dependent r²SCAN hybrid": 1.83}], "agreement": {"margin": 0.03, "all methods": {"on_each_member's_sign": {"agree": 4, "disagree": 0}, "on_each_pair's_order": {"agree": 6, "disagree": 0}}, "HSE06 against r²SCAN": {"on_each_member's_sign": {"agree": 4, "disagree": 0}, "on_each_pair's_order": {"agree": 6, "disagree": 0}, "mean_difference": 0.04, "mean_absolute_difference_as_percent_of_the_mean_size": 3.9, "mean_absolute_difference_in_changes_between_members_as_percent_of_their_mean_size": 6.4}, "dielectric-dependent r²SCAN hybrid against r²SCAN": {"on_each_member's_sign": {"agree": 4, "disagree": 0}, "on_each_pair's_order": {"agree": 6, "disagree": 0}, "mean_difference": 0.04, "mean_absolute_difference_as_percent_of_the_mean_size": 3.9, "mean_absolute_difference_in_changes_between_members_as_percent_of_their_mean_size": 2.1}}}]}